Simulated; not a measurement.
{"molecule": "Ir(PH3)", "what": "The cross section and rate for the ionisation of (phosphine)iridium by electrons, with its polarisability, in the gas", "formula": "H3IrP", "ligands": {"PH3": "phosphine"}, "about": "Each species is calculated as one molecule in vacuum, in its lowest form found. Molecules are chosen to fill series, and some have never been made.", "series": ["The ions of M(PH3), in the gas", "The ions of IrL (L neutral), in the gas"], "method": {"structure": "The lowest form found of the neutral, a doublet, from starts that the learned potential OrbMol-v2 proposed. It was relaxed in ωB97X-D3(BJ), in PySCF.", "cross_section": "The binary-encounter-Bethe (BEB) model of Kim and Rudd (Phys. Rev. A 50, 3954), a formula with no fitted constant, on the binding and kinetic energies of Hartree–Fock orbitals from PySCF 2.15.1. Those are in def2-TZVP. The level with the largest share (96%) of the orbital that ωB97X-D3(BJ)'s ion lacks is moved to ωB97M-V's vertical ionisation energy, as is any that lies above that, and the others keep Hartree–Fock's energies, which are often too deep. The rates depend strongly on those levels, so they're rougher than the peak. It's the total over all the ions that a collision gives, but leaves out excitation followed by autoionisation. Orbitals of like energies are listed together. Atoms beyond Ne have that basis uncontracted, and SBKJC core potentials, after Huo and Kim (Chem. Phys. Lett. 319, 576). Ionisation from those cores is left out.", "on_G₀W₀'s_levels": "The same sum, on ωB97X-D3(BJ)'s orbitals in that basis, with their binding energies from PySCF's G₀W₀ (density-fitted, by analytic continuation), and with no level moved. Each estimates a band of the photoelectron spectrum, without spin–orbit coupling, though beyond about 20 eV a real band often breaks up into satellites. Levels that DFT puts deeper than 40 eV only keep DFT's energies, and are marked so. A level's make-up is Löwdin's, in the free atoms' orbitals. Each spin has levels of its own, which only roughly stand for the ion's multiplets.", "dipole_and_polarisability": "ωB97M-V without its VV10 term, in PySCF, with all electrons in x2c-TZVPPall and diffuse functions. The polarisability is the electronic part alone, from the dipole in small static fields."}, "checks_against_measurements": ["On 1 measured peak cross section of a transition metal's compound, BEB on Hartree–Fock's levels is off by 0.30 Å² (2.0%), but that is too few to judge. BEB on G₀W₀'s levels is off by 9.7%.", "The rates, and the cross sections away from the peak, aren't checked.", "On 23 measured first photoelectron bands of transition metals' compounds (mostly closed shells), G₀W₀ is off by a mean of 0.25 eV (2.6%) and at most 0.7 eV, which passes the limit of 5% that was set beforehand. Their deeper levels aren't checked.", "On 16 measured polarisabilities (of hydrides, halides, three metallocenes and OsO4), ωB97M-V is off by a mean of 0.31 Å³ (3.6%), which passes the limit of 6% that was set beforehand, as do its trends. It had no case like this one, so this counts as unchecked."], "vertical_ionisation_energy_eV": {"ωB97M-V": 7.4, "PBE0-D3(BJ)": 7.42, "r²SCAN-D4": 7.51, "B2GP-PLYP-D3(BJ)": 7.61, "CCSD(T)": 7.61}, "Hartree–Fock_orbitals_[binding_eV,kinetic_eV,electrons]": [[6.5, 25.4, 1, "moved to the ionisation energy"], [8.4, 34.3, 1], [9.1, 52.7, 3], [9.7, 57.3, 1], [10.0, 52.8, 2], [10.6, 58.3, 1], [13.5, 25.8, 1], [13.8, 31.1, 1], [15.1, 17.5, 4], [24.0, 11.1, 2], [62.6, 60.2, 2], [64.1, 59.5, 1], [65.6, 59.6, 3], [111.6, 45.5, 2]], "BEB_cross_section_Å²": {"8 eV": 0.0935, "10 eV": 0.751, "12 eV": 1.94, "15 eV": 3.6, "20 eV": 6.39, "30 eV": 9.71, "50 eV": 11.9, "70 eV": 12.1, "100 eV": 11.4, "200 eV": 8.82, "500 eV": 5.09, "1000 eV": 3.06}, "its_peak": {"eV": 62, "Å²": 12.1}, "BEB_rate_coefficient_for_Maxwellian_electrons_m³_per_s": {"kT = 2 eV": {"value": 9.7e-16, "with_the_methods'_highest_and_lowest_ionisation_energies": [9.1e-16, 9.7e-16]}, "kT = 3 eV": {"value": 5.5e-15, "with_the_methods'_highest_and_lowest_ionisation_energies": [5.3e-15, 5.5e-15]}, "kT = 5 eV": {"value": 2.6e-14, "with_the_methods'_highest_and_lowest_ionisation_energies": [2.6e-14, 2.6e-14]}, "kT = 10 eV": {"value": 1.1e-13, "with_the_methods'_highest_and_lowest_ionisation_energies": [1.1e-13, 1.1e-13]}}, "on_G₀W₀'s_levels": {"G₀W₀_levels_[binding_eV,kinetic_eV,electrons,make-up]": [[7.1, 32.8, 1, "49% Ir 5d, 44% Ir 6s"], [7.5, 55.1, 1, "99% Ir 5d"], [7.9, 33.8, 1, "48% Ir 5d, 43% Ir 6s"], [8.0, 52.1, 3, "92% Ir 5d"], [8.5, 53.1, 3, "93% Ir 5d"], [12.7, 27.8, 2, "52% P 3p, 26% Ir 5d"], [14.2, 17.3, 4, "47% P 3p, 46% H 1s"], [21.4, 11.1, 2, "57% P 3s, 35% H 1s"], [57.3, 60.4, 4, "100% Ir 5p", "DFT's"], [58.0, 60.3, 2, "100% Ir 5p", "DFT's"], [100.6, 46.7, 2, "99% Ir 5s", "DFT's"]], "BEB_cross_section_Å²": {"8 eV": 0.205, "10 eV": 1.72, "12 eV": 3.24, "15 eV": 5.4, "20 eV": 8.58, "30 eV": 12.2, "50 eV": 14.4, "70 eV": 14.4, "100 eV": 13.5, "200 eV": 10.3, "500 eV": 5.88, "1000 eV": 3.52}, "its_peak": {"eV": 60, "Å²": 14.6}, "BEB_rate_coefficient_for_Maxwellian_electrons_m³_per_s": {"kT = 2 eV": 1.7e-15, "kT = 3 eV": 8.8e-15, "kT = 5 eV": 3.8e-14, "kT = 10 eV": 1.4e-13}, "agreement": "Its first level, at 7.08 eV, is 5% below ωB97M-V's vertical ionisation energy without its spin–orbit shift. Its peak is 20% above that on Hartree–Fock's levels, and its rate at kT = 3 eV is 61% above theirs."}, "in_ωB97M-V": {"dipole_moment_D": 0.47, "mean_polarisability_Å³": 11.3}, "atoms_in_ωB97X-D3(BJ)_Å": "Ir 0.000 0.000 0.000; P 0.980 1.678 -0.799; H 0.265 2.576 -1.622; H 1.554 2.627 0.076; H 2.098 1.487 -1.642", "run_times": ["ωB97X-D3(BJ) relaxations of a neutral species, with its vibrations, and its single points in four functionals and with spin–orbit coupling, and its ions at that structure, its Hartree–Fock orbitals and its dipole in small fields, in PySCF (5 atoms): 653 s on 4 vCPUs (AMD EPYC).", "ωB97X-D3(BJ) single points of a neutral and its cation, with the neutral's Hartree–Fock orbitals and G0W0 levels, in PySCF (5 atoms): 55 s on 4 vCPUs (AMD EPYC)."]}